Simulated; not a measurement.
{"series": "one dangling bond's passivants (at H89, a dangling bond on N, backed by two Si) in a stack of SiO₂ on Si₃N₄, by the passivant", "what_changes": "the passivant", "about": "These values are gathered from the members' own records, and the series may have further members that aren't given here. A pair of members is compared in the methods that have both. The methods disagree on it if two put it in opposite orders, each by more than any stated margin, and it's otherwise too close to tell if one is within that margin. Signs are counted likewise. A percentage is null where the mean size is within the margin. Agreement between methods doesn't show that they're right.", "quantities": [{"quantity": "the energy that passivation takes up, in eV, with atoms exchanged with their elements and the Fermi level at mid-gap in amorphous Si₃N₄", "methods_and_checks": ["Plane-wave PAW DFT, with waves that fade out about a cutoff of 510 eV and end at 561, the one k-point (¼, ¼, ¼) and 0.01 eV of Gaussian smearing. The meta-GGA r²SCAN and the screened hybrid HSE06 each relaxed all the atoms, at a fixed lattice. The learned potential PET-MAD proposed the forms. Each defect is in its lowest held charge, and a group such as OH is whole unless a note says otherwise. A layer's band edges are calculated apart, in the same functional on a k-mesh, and lined up by the potential at its inner atoms. They are the bulk material's, and lack a thin layer's confinement, though a monolayer's are those of the lone sheet. A crystal's have r²SCAN's shift from spin–orbit coupling, which nothing else has, and a glass's lie in the tails of its bands. Against 10 measured activation energies of H₂'s reaction with dangling bonds and of the H's loss, with zero-point terms, HSE06 was 0.35 eV off on average (16% of their size). That missed our marks, but beat predicting no change between like cases. The others' mean misses were: HISS 0.36 eV (17%), r²SCAN 0.39 eV (18%). At the Si and Ge of a channel, its barriers counted from H₂ in the gas were on average 0.33 eV too low (21%), and its energies to free an H atom 0.48 eV too high (18%). Some of the measured barriers count from H₂ dissolved in the oxide, which could move that first error by 0.1 eV (6%) either way. Those are all in Si, SiGe, SiC or SiO₂, and no other material's, passivant's or step's energy was checked. r²SCAN's anharmonic X–H stretches were on average 2.6% from 12 measured ones, some of them on free surfaces. That failed our check, as it did no better between like cases than predicting no change. Against 10 measured levels of dangling bonds at Si and SiC under SiO₂, HSE06 was 0.58 eV off on average (28% of the gap). That failed our check, as it did no better between like cases than predicting no change. On Si its +1/0 levels were on average 0.31 eV too low (28%), and its 0/−1 levels 0.13 eV too high (12%). On SiC those of a C adatom over a second-layer C, which may not be the measured centre, were 2.01 eV too high (62%). Against 46 measured levels of main-group defects in bulk crystals, placed in the middle of such stacks' channels, HSE06 gave a value for 43, and was 0.13 eV off on average (7% of the gap). That missed our marks, but beat predicting no change between like cases. Against 24 measured levels of transition metals placed likewise, HSE06 was 0.18 eV off on average (13% of the gap). That passed our check. Against 9 measured levels in insulators, which are less surely assigned, HSE06 gave a value for 7, and was 0.54 eV off on average (8% of the insulator's calculated gap), mostly too low. That missed our marks, but beat predicting no change between like cases. Against 36 measured valence offsets at insulators, HSE06 was 0.73 eV off on average (36% of their size), mostly too low. That missed our marks, but beat predicting no change between like cases. HSE06's isotropic hyperfine couplings were a median of 22% from 9 measured ones. That missed our marks, but beat predicting no change between like cases. For SiO₂ on Si₃N₄, the HSE06 barrier for holes from amorphous Si₃N₄ into amorphous SiO₂, as a mean over its interfaces, is 0.28 eV (11%) under one laboratory's measurement. At the nitride's K centre (a dangling bond on Si with three N behind it), HSE06 had the neutral's spin on that Si, as measured, at 6 of 6 sites, and the measured negative U at 2 of 6 sites (with no value at 1). The mean of its two levels was 1.22 eV too low (27% of the gap). This is no independent check. "], "members": [{"member": "H", "note": "At mid-gap HSE06 has the charge −1 when bare, and 0 with the passivant.", "HSE06": -1.69, "HISS": -1.91, "r²SCAN": -1.4}, {"member": "S in place of the N", "note": "At mid-gap HSE06 has the charge −1 when bare, and 0 with the passivant. With the passivant: In HSE06's charge +2 every held start rebonded, so that the defect left the site at which it was made, or spread into the glass. A level to a charge that stayed includes that rearrangement, which needn't be undone when the carrier returns.", "HSE06": -0.65, "HISS": -0.79, "r²SCAN": -0.31}, {"member": "Se in place of the N", "note": "At mid-gap HSE06 has the charge −1 when bare, and 0 with the passivant. With the passivant: In HSE06's charge +2 every held start rebonded, so that the defect left the site at which it was made, or spread into the glass. A level to a charge that stayed includes that rearrangement, which needn't be undone when the carrier returns.", "HSE06": -0.03, "HISS": -0.15, "r²SCAN": 0.33}], "agreement": {"margin": 0.05, "all methods": {"on_each_member's_sign": {"agree": 2, "disagree": 1}, "on_each_pair's_order": {"agree": 3, "disagree": 0}}, "HISS against HSE06": {"on_each_member's_sign": {"agree": 2, "disagree": 0, "too_close_to_tell": 1}, "on_each_pair's_order": {"agree": 3, "disagree": 0}, "mean_difference": -0.16, "mean_absolute_difference_as_percent_of_the_mean_size": 20.3, "mean_absolute_difference_in_changes_between_members_as_percent_of_their_mean_size": 6.0}, "r²SCAN against HSE06": {"on_each_member's_sign": {"agree": 2, "disagree": 0, "too_close_to_tell": 1}, "on_each_pair's_order": {"agree": 3, "disagree": 0}, "mean_difference": 0.33, "mean_absolute_difference_as_percent_of_the_mean_size": 41.8, "mean_absolute_difference_in_changes_between_members_as_percent_of_their_mean_size": 4.2}}}, {"quantity": "the level +2/+1 with the passivant, in eV over the valence edge of amorphous Si₃N₄", "methods_and_checks": ["Plane-wave PAW DFT, with waves that fade out about a cutoff of 510 eV and end at 561, the one k-point (¼, ¼, ¼) and 0.01 eV of Gaussian smearing. The meta-GGA r²SCAN and the screened hybrid HSE06 each relaxed all the atoms, at a fixed lattice. The learned potential PET-MAD proposed the forms. Each defect is in its lowest held charge, and a group such as OH is whole unless a note says otherwise. A layer's band edges are calculated apart, in the same functional on a k-mesh, and lined up by the potential at its inner atoms. They are the bulk material's, and lack a thin layer's confinement, though a monolayer's are those of the lone sheet. A crystal's have r²SCAN's shift from spin–orbit coupling, which nothing else has, and a glass's lie in the tails of its bands. Against 10 measured activation energies of H₂'s reaction with dangling bonds and of the H's loss, with zero-point terms, HSE06 was 0.35 eV off on average (16% of their size). That missed our marks, but beat predicting no change between like cases. The others' mean misses were: HISS 0.36 eV (17%), r²SCAN 0.39 eV (18%). At the Si and Ge of a channel, its barriers counted from H₂ in the gas were on average 0.33 eV too low (21%), and its energies to free an H atom 0.48 eV too high (18%). Some of the measured barriers count from H₂ dissolved in the oxide, which could move that first error by 0.1 eV (6%) either way. Those are all in Si, SiGe, SiC or SiO₂, and no other material's, passivant's or step's energy was checked. r²SCAN's anharmonic X–H stretches were on average 2.6% from 12 measured ones, some of them on free surfaces. That failed our check, as it did no better between like cases than predicting no change. Against 10 measured levels of dangling bonds at Si and SiC under SiO₂, HSE06 was 0.58 eV off on average (28% of the gap). That failed our check, as it did no better between like cases than predicting no change. On Si its +1/0 levels were on average 0.31 eV too low (28%), and its 0/−1 levels 0.13 eV too high (12%). On SiC those of a C adatom over a second-layer C, which may not be the measured centre, were 2.01 eV too high (62%). Against 46 measured levels of main-group defects in bulk crystals, placed in the middle of such stacks' channels, HSE06 gave a value for 43, and was 0.13 eV off on average (7% of the gap). That missed our marks, but beat predicting no change between like cases. Against 24 measured levels of transition metals placed likewise, HSE06 was 0.18 eV off on average (13% of the gap). That passed our check. Against 9 measured levels in insulators, which are less surely assigned, HSE06 gave a value for 7, and was 0.54 eV off on average (8% of the insulator's calculated gap), mostly too low. That missed our marks, but beat predicting no change between like cases. Against 36 measured valence offsets at insulators, HSE06 was 0.73 eV off on average (36% of their size), mostly too low. That missed our marks, but beat predicting no change between like cases. HSE06's isotropic hyperfine couplings were a median of 22% from 9 measured ones. That missed our marks, but beat predicting no change between like cases. For SiO₂ on Si₃N₄, the HSE06 barrier for holes from amorphous Si₃N₄ into amorphous SiO₂, as a mean over its interfaces, is 0.28 eV (11%) under one laboratory's measurement. At the nitride's K centre (a dangling bond on Si with three N behind it), HSE06 had the neutral's spin on that Si, as measured, at 6 of 6 sites, and the measured negative U at 2 of 6 sites (with no value at 1). The mean of its two levels was 1.22 eV too low (27% of the gap). This is no independent check. "], "members": [{"member": "S in place of the N", "note": "In HSE06 these two charges are never the lowest together. With the passivant: In HSE06's charge +2 every held start rebonded, so that the defect left the site at which it was made, or spread into the glass. A level to a charge that stayed includes that rearrangement, which needn't be undone when the carrier returns.", "HSE06": 0.24, "HISS": 0.5, "TASK": -0.36, "r²SCAN": -0.43}, {"member": "Se in place of the N", "note": "With the passivant: In HSE06's charge +2 every held start rebonded, so that the defect left the site at which it was made, or spread into the glass. A level to a charge that stayed includes that rearrangement, which needn't be undone when the carrier returns.", "HSE06": 0.59, "HISS": 0.89, "TASK": -0.01, "r²SCAN": -0.05}], "agreement": {"margin": 0.05, "HISS against HSE06": {"on_each_member's_sign": {"agree": 2, "disagree": 0}, "on_each_pair's_order": {"agree": 1, "disagree": 0}, "mean_difference": 0.28, "mean_absolute_difference_as_percent_of_the_mean_size": 67.5, "mean_absolute_difference_in_changes_between_members_as_percent_of_their_mean_size": 11.4}, "TASK against HSE06": {"on_each_member's_sign": {"agree": 0, "disagree": 1, "too_close_to_tell": 1}, "on_each_pair's_order": {"agree": 1, "disagree": 0}, "mean_difference": -0.6, "mean_absolute_difference_as_percent_of_the_mean_size": 144.6, "mean_absolute_difference_in_changes_between_members_as_percent_of_their_mean_size": 0.0}, "r²SCAN against HSE06": {"on_each_member's_sign": {"agree": 0, "disagree": 1, "too_close_to_tell": 1}, "on_each_pair's_order": {"agree": 1, "disagree": 0}, "mean_difference": -0.655, "mean_absolute_difference_as_percent_of_the_mean_size": 157.8, "mean_absolute_difference_in_changes_between_members_as_percent_of_their_mean_size": 8.6}}}, {"quantity": "the level +1/0 with the passivant, in eV over the valence edge of amorphous Si₃N₄", "methods_and_checks": ["Plane-wave PAW DFT, with waves that fade out about a cutoff of 510 eV and end at 561, the one k-point (¼, ¼, ¼) and 0.01 eV of Gaussian smearing. The meta-GGA r²SCAN and the screened hybrid HSE06 each relaxed all the atoms, at a fixed lattice. The learned potential PET-MAD proposed the forms. Each defect is in its lowest held charge, and a group such as OH is whole unless a note says otherwise. A layer's band edges are calculated apart, in the same functional on a k-mesh, and lined up by the potential at its inner atoms. They are the bulk material's, and lack a thin layer's confinement, though a monolayer's are those of the lone sheet. A crystal's have r²SCAN's shift from spin–orbit coupling, which nothing else has, and a glass's lie in the tails of its bands. Against 10 measured activation energies of H₂'s reaction with dangling bonds and of the H's loss, with zero-point terms, HSE06 was 0.35 eV off on average (16% of their size). That missed our marks, but beat predicting no change between like cases. The others' mean misses were: HISS 0.36 eV (17%), r²SCAN 0.39 eV (18%). At the Si and Ge of a channel, its barriers counted from H₂ in the gas were on average 0.33 eV too low (21%), and its energies to free an H atom 0.48 eV too high (18%). Some of the measured barriers count from H₂ dissolved in the oxide, which could move that first error by 0.1 eV (6%) either way. Those are all in Si, SiGe, SiC or SiO₂, and no other material's, passivant's or step's energy was checked. r²SCAN's anharmonic X–H stretches were on average 2.6% from 12 measured ones, some of them on free surfaces. That failed our check, as it did no better between like cases than predicting no change. Against 10 measured levels of dangling bonds at Si and SiC under SiO₂, HSE06 was 0.58 eV off on average (28% of the gap). That failed our check, as it did no better between like cases than predicting no change. On Si its +1/0 levels were on average 0.31 eV too low (28%), and its 0/−1 levels 0.13 eV too high (12%). On SiC those of a C adatom over a second-layer C, which may not be the measured centre, were 2.01 eV too high (62%). Against 46 measured levels of main-group defects in bulk crystals, placed in the middle of such stacks' channels, HSE06 gave a value for 43, and was 0.13 eV off on average (7% of the gap). That missed our marks, but beat predicting no change between like cases. Against 24 measured levels of transition metals placed likewise, HSE06 was 0.18 eV off on average (13% of the gap). That passed our check. Against 9 measured levels in insulators, which are less surely assigned, HSE06 gave a value for 7, and was 0.54 eV off on average (8% of the insulator's calculated gap), mostly too low. That missed our marks, but beat predicting no change between like cases. Against 36 measured valence offsets at insulators, HSE06 was 0.73 eV off on average (36% of their size), mostly too low. That missed our marks, but beat predicting no change between like cases. HSE06's isotropic hyperfine couplings were a median of 22% from 9 measured ones. That missed our marks, but beat predicting no change between like cases. For SiO₂ on Si₃N₄, the HSE06 barrier for holes from amorphous Si₃N₄ into amorphous SiO₂, as a mean over its interfaces, is 0.28 eV (11%) under one laboratory's measurement. At the nitride's K centre (a dangling bond on Si with three N behind it), HSE06 had the neutral's spin on that Si, as measured, at 6 of 6 sites, and the measured negative U at 2 of 6 sites (with no value at 1). The mean of its two levels was 1.22 eV too low (27% of the gap). This is no independent check. "], "members": [{"member": "S in place of the N", "note": "In HSE06 these two charges are never the lowest together. With the passivant: In HSE06's charge +2 every held start rebonded, so that the defect left the site at which it was made, or spread into the glass. A level to a charge that stayed includes that rearrangement, which needn't be undone when the carrier returns.", "HSE06": 0.22, "HISS": 0.7, "TASK": -0.31, "r²SCAN": -0.31}, {"member": "Se in place of the N", "note": "With the passivant: In HSE06's charge +2 every held start rebonded, so that the defect left the site at which it was made, or spread into the glass. A level to a charge that stayed includes that rearrangement, which needn't be undone when the carrier returns.", "HSE06": 0.76, "HISS": 1.24, "TASK": 0.27, "r²SCAN": 0.21}], "agreement": {"margin": 0.05, "HISS against HSE06": {"on_each_member's_sign": {"agree": 2, "disagree": 0}, "on_each_pair's_order": {"agree": 1, "disagree": 0}, "mean_difference": 0.48, "mean_absolute_difference_as_percent_of_the_mean_size": 98.0, "mean_absolute_difference_in_changes_between_members_as_percent_of_their_mean_size": 0.0}, "TASK against HSE06": {"on_each_member's_sign": {"agree": 1, "disagree": 1}, "on_each_pair's_order": {"agree": 1, "disagree": 0}, "mean_difference": -0.51, "mean_absolute_difference_as_percent_of_the_mean_size": 104.1, "mean_absolute_difference_in_changes_between_members_as_percent_of_their_mean_size": 7.4}, "r²SCAN against HSE06": {"on_each_member's_sign": {"agree": 1, "disagree": 1}, "on_each_pair's_order": {"agree": 1, "disagree": 0}, "mean_difference": -0.54, "mean_absolute_difference_as_percent_of_the_mean_size": 110.2, "mean_absolute_difference_in_changes_between_members_as_percent_of_their_mean_size": 3.7}}}]}